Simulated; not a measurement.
{"fragment": "H", "formula": "H", "face": "W(110)", "about": "Part of a network of reactions for the thermal atomic layer deposition of W on itself. The slab was cut from the crystal at rev-vdW-DF2's lattice (a = 3.172 Å), and is 6.7 Å thick, with its lowest 50% of atoms held. In rev-vdW-DF2's tests of this slab with Cl, CO and an adatom, a finer k-mesh than the energies' moved an energy of adsorption by up to 0.04 eV (2.1%), a wider cell (where the site was the same) by 0.010 eV (0.5%), and more held layers by 0.02 eV (0.8%), where the percentages are of those energies' mean size.", "method": "Plane-wave PAW DFT. rev-vdW-DF2 made the structures and vibrations, from starts that learned potentials proposed, and r²SCAN+rVV10, optB88-vdW and RPBE are single points on those structures. optB88-vdW is close kin to rev-vdW-DF2, so their agreement shows little, and RPBE has no dispersion, so it binds large fragments too weakly. A star marks what is adsorbed. Each fragment is alone in its cell on a clean face, where a film that grows is crowded and rough. Energies are electronic, with no zero-point energy unless they say so. The slab is W64, with its lowest 32 atoms held, in a cell of 1.14 nm² by 20 Å, with a dipole correction. Its k-mesh is 3×3 for structures and 3×3 for energies, which are extrapolated from a Gaussian smearing of 0.2 eV. Each energy had a search for lower electronic states. rev-vdW-DF2's also tested for a magnet, and the other methods have spin only where it found one. Free molecules and solids were relaxed in rev-vdW-DF2 too, in cells and meshes of their own, and each method has one cutoff for them and the slab. Atoms count as bonded within 1.22 times the sum of their covalent radii plus 0.1 Å, and hollows of different stacking aren't told apart. Wavenumbers are with the slab held still, so by the reduced mass the stretch of a bond to one of its atoms is too low, by up to about half where that atom is much the lighter.", "search": "The learned potential PET-MAD relaxed 32 starts, which were made by docking it at random sites. Another learned potential relaxed 48 more starts. DFT relaxed 2 of the proposed structures.", "known_errors": ["Against 9 binding energies of H, O and small molecules on Ru, Rh and Ir, derived from measurements, the mean absolute error was 0.33 eV (29% of the mean size) in rev-vdW-DF2, 0.49 (43%) in r²SCAN+rVV10, 0.33 (29%) in optB88-vdW and 0.29 (25%) in RPBE. In rev-vdW-DF2, all of them were too strong. RPBE's error is mostly that of NH₃ and two alkanes, which it binds too weakly or not at all. In rev-vdW-DF2, 7 differences between them of over 0.2 eV (0.61 on average) were 25% off, and 100% had the right sign. So rev-vdW-DF2 missed our pass mark (0.2 eV and 25%, with differences under 50% off and 85% right in sign). Trends between faces are barely tested. No measured case had a halogen, a precursor or a large ligand, or was on Mo or a compound.", "A random 75 early fragments were searched again, about three times as hard and from another seed. In rev-vdW-DF2 that found a state over 0.1 eV lower (3% of a mean formation energy) in 6 of them, by at most 0.8 eV. The larger ones among them had had about 50 to 65 starts on PET-MAD, where later ones have 112."], "formation_energy_eV": {"reaction": "0.5 H2(g) → H*", "rev-vdW-DF2": -0.73, "r²SCAN+rVV10": -0.89, "optB88-vdW": -0.68, "RPBE": -0.63, "range": "0.26 eV, 35% of their mean size (0.21 eV without RPBE)", "signs": "agree"}, "in_rev-vdW-DF2": {"bonded": "H to 3 W", "bonds_to_the_slab_Å": {"H1–W(s)": [1.92, 2.05, 2.05]}, "bader_charge_e": -0.46, "work_function_eV": {"clean": 5.02, "with_it": 5.01}, "d_band_centre_of_the_bonded_atoms_when_clean_eV": 0.0, "largest_move_of_a_slab_atom_Å": 0.03, "wavenumbers_cm-1": "723 824 1215", "poses_and_their_eV_above_it_on_the_structures_mesh": [["H to 3 W", 0.0], ["H to 2 W", 0.06]], "structure_Å": "H1 0.00 0.00 1.11; W(s) -0.34 -1.70 0.02; W(s) -1.29 0.91 0.01; W(s) 1.49 0.89 0.02"}, "run_times": ["a search for a fragment's poses with the learned potential PET-MAD (65 atoms): 51 s on 16 vCPUs (Intel Xeon).", "relaxations with a learned potential, and not DFT (65 atoms): 4 s on one shared H100.", "rev-vdW-DF2 relaxation of a slab, 3 runs (64 to 65 atoms): 78 to 184 s each on 16 vCPUs (AMD EPYC, Intel Xeon).", "rev-vdW-DF2 single point on a slab, with a search for lower electronic states, 4 runs (64 to 65 atoms): 62 to 801 s each on 16 vCPUs (AMD EPYC, Intel Xeon).", "r²SCAN+rVV10 single point on a slab, with a search for lower electronic states, 2 runs (64 to 65 atoms): 130 to 180 s each on 16 vCPUs (AMD EPYC).", "optB88-vdW single point on a slab, with a search for lower electronic states, 2 runs (64 to 65 atoms): 50 to 53 s each on 16 vCPUs (Intel Xeon).", "RPBE single point on a slab, with a search for lower electronic states, 2 runs (64 to 65 atoms): 32 to 66 s each on 16 vCPUs (Intel Xeon).", "rev-vdW-DF2 force constants of an adsorbate by finite differences in the DFT code (65 atoms): 202 s on 16 vCPUs (Intel Xeon)."]}